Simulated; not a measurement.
{"material": "amorphous C₅₁Si₄₀N₉ at 2.881 g/cm³", "nominal_atomic_percent": {"C": 51.0, "N": 9.0, "Si": 40.0}, "how_its_cells_were_made": "Learned potentials (NEPs) cooled 6 melts of about 100 atoms (starting temperature 4100 to 4700 K) at 9.7 to 37 K/ps, at the stated density. Of several coolings of each, the amorphous one of lowest energy was annealed by the learned potential PET-MAD. The amorphous ones were 6 from NEP89. VASP, in r²SCAN+rVV10 without spin, then relaxed each glass's atoms at 0 K. Springs hindered gas molecules from forming while it was hot. The density is an input. So fast a quench leaves far more dangling bonds than a real film has, and the composition may really crystallise or unmix.", "cells": 6, "density": {"method": "It's an input.", "g_per_cm3": 2.88}, "pressure": {"method": "The static pressure at that density, in r²SCAN+rVV10 by our DFT code.", "known_error": "It was within 1.5 GPa of VASP's in 19 films. It depends on the quench, and isn't a prediction of a deposited film's stress.", "gpa": -0.4}, "thermal_conductivity": {"method": "Calculated by the harmonic theory of Allen and Feldman, in r²SCAN+rVV10 without spin, by our plane-wave PAW DFT code. That relaxed each cell's atoms again at its volume, to 0.003 eV/Å, and found its force constants by perturbation theory, at 500 eV and the k-point (¼, ¼, ¼). They were interpolated to 4×4×4 wavevectors, with the long-ranged forces of the Born charges. Those forces are left out in cells 1, 2, 3, 4 and 5, where the filled and empty levels at that k-point, which may be a defect's, lie within 0.5 eV, and the levels there are smeared by 0.05 eV. A mode's diffusivity sums its couplings to the others by the heat flux, and we gave that sum's delta function a Gaussian's standard deviation of 1.8 to 2 meV, which is four spacings of the lower half of the modes. The modes have Bose–Einstein statistics, and the structure is frozen at every temperature. Anharmonicity, the long free paths of sound waves, any electrons' heat and a film's interfaces are left out.", "known_error": "It failed its check, and can read far too low. For 17 films of silicon nitride, silicon and carbon at room temperature, it gave a median 0.7 of the measured value, and 0.4 to 1.0 for eight in ten. It told them apart no better than one constant does. Hydrogenated silicon came out at a third of the measured value, and a bulk diamond-like carbon at under a tenth. Three carbon films read 0.8 to 1.5 at room temperature, and 0.4 to 0.9 at 100 K.", "numerical_tests": "In tests on ten networks' cells, more k-points moved the value at 300 K by 1% or less, and the Born charges' forces by up to 3%. Twice the atoms raised silicon's by 11%. VASP's force constants, with our own sum, agreed within about 1% in one cell.", "cautions": ["Some of these results are doubtful; see the notes after them."], "at_300_k_w_per_m_k": 1.36, "its_standard_error_over_the_cells": 0.02, "by_cell_at_300_k_w_per_m_k": {"1": 1.3, "2": 1.37, "3": 1.34, "4": 1.39, "5": 1.35, "6": 1.43}, "thermal_diffusivity_at_300_k_mm2_per_s": 0.646, "by_temperature_w_per_m_k": {"100 K": 0.522, "150 K": 0.848, "200 K": 1.08, "250 K": 1.25, "300 K": 1.36, "400 K": 1.51, "500 K": 1.58, "600 K": 1.63}, "notes_on_the_results": {"cautions": ["In cells 1, 2, 3, 4 and 6, halving or doubling the Gaussian changes the value at 300 K by 11 to 15%.", "In every cell, halving or doubling the Gaussian changes the value at 100 K by 23 to 32%."]}}, "minimum_thermal_conductivity": {"method": "Cahill and Pohl's formula, for comparison, with the speeds of sound from Voigt's averages of VASP's r²SCAN+rVV10 elastic constants. For those a learned potential proposed how the ions follow a strain.", "known_error": "For 17 films, the value at 300 K was a median 0.75 of the measured one, and 0.55 to 1.5 for eight in ten. It told them apart no better than one constant does.", "longitudinal_and_transverse_speeds_km_per_s": [10.7, 6.47], "at_300_k_w_per_m_k": 1.7, "at_high_temperature_w_per_m_k": 2.7}, "thermodynamics": {"method": "Our harmonic sums over the same r²SCAN+rVV10 modes of our DFT code, at constant volume.", "known_error": "They weren't checked against measurements. They leave out anharmonicity, expansion, the glass transition and the configurational entropy.", "heat_capacity_j_per_g_k": {"100 K": 0.15, "150 K": 0.313, "200 K": 0.472, "250 K": 0.613, "300 K": 0.733, "400 K": 0.91, "500 K": 1.03, "600 K": 1.1}, "vibrational_entropy_at_300_k_j_per_k_and_mole_of_atoms": 9.42, "zero_point_energy_mev_per_atom": 112.0}, "vibrations": {"method": "Our sums over the same harmonic r²SCAN+rVV10 modes and Allen–Feldman diffusivities of our DFT code, with the cells pooled. A participation ratio is 1 where all atoms share a mode's energy equally.", "known_error": "They weren't checked against measurements. In four cells of various glasses, VASP's wavenumbers agreed within about 5 cm⁻¹ (root mean square). So small a cell describes the lowest band poorly, and overstates a localised mode's participation ratio.", "columns": ["per cent of the modes", "their mean diffusivity in mm²/s", "per cent of the conductivity at 300 K", "their mean participation ratio at Γ", "per cent of the infrared intensity at Γ, by the Born charges of cell 6"], "by_wavenumber_per_cm": {"0 to 100": [0.5, 5.391, 6.9, 0.02, 0.0], "100 to 200": [4.5, 1.678, 20.6, 0.41, 0.6], "200 to 300": [11.5, 0.873, 25.2, 0.44, 1.7], "300 to 400": [14.3, 0.731, 23.5, 0.44, 2.9], "400 to 500": [11.3, 0.575, 12.8, 0.44, 4.7], "500 to 600": [10.4, 0.357, 6.1, 0.4, 4.7], "600 to 700": [10.0, 0.17, 2.3, 0.28, 11.2], "700 to 800": [10.7, 0.115, 1.3, 0.2, 20.7], "800 to 900": [10.7, 0.103, 0.9, 0.16, 32.9], "900 to 1000": [7.3, 0.077, 0.4, 0.12, 12.4], "1000 to 1100": [4.0, 0.027, 0.1, 0.06, 4.5], "1100 to 1200": [1.4, 0.007, 0.0, 0.04, 1.3], "1200 to 1300": [0.9, 0.004, 0.0, 0.03, 0.8], "1300 to 1400": [0.7, 0.009, 0.0, 0.03, 0.2], "1400 to 1500": [1.2, 0.007, 0.0, 0.03, 1.0], "1500 to 1600": [0.4, 0.006, 0.0, 0.03, 0.3], "1600 to 1700": [0.1, 0.0, 0.0, 0.02, 0.3], "1700 to 1800": [0.1, 0.0, 0.0, 0.02, 0.0]}}, "run_times": ["r²SCAN+rVV10 relaxation, perturbation theory and Allen–Feldman sums in our DFT code, 5 runs (97 to 103 atoms): 365 to 570 s each on 16 vCPUs (AMD EPYC).", "r²SCAN+rVV10 relaxation, perturbation theory with a field and Allen–Feldman sums in our DFT code (103 atoms): 654 s on 16 vCPUs (AMD EPYC)."]}